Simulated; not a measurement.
{"formula": "CsRb4F5", "space_group": "C2/m", "property": "effective masses", "method": {"name": "r²SCAN without spin–orbit coupling or phonons, as the bare bands' conductivity masses, averaged over each edge's carriers at 300 K", "program": "The DFT code and BoltzTraP2 26.3.1", "known_error": "We have no test on bands as narrow as its holes', whose masses depend strongly on the functional, and whose real carriers often hop as small polarons, while in our tests the electrons' masses of 12 semiconductors were 8% off HSE06's."}, "notes": ["A carrier's mass is the harmonic mean over directions.", "The distance to the next band is the least at one k-point, among the states within 0.1 eV of the edge.", "Coordinates of k are in the reciprocal axes of the conventional cell.", "The remaining notes are on the crystal's structure and ground state.", "The gap of a halide in r²SCAN is typically 25 to 35% too narrow, by our tests."], "structure": {"cell": {"a": 13.393, "b": 4.039, "c": 9.899, "beta": 119.49}, "sites": [["Cs", "2a", 0, 0, 0], ["Rb", "4i", 0.2008, 0, 0.7958], ["Rb", "4i", 0.4012, 0, 0.5979], ["F", "2c", 0, 0, 0.5], ["F", "4i", 0.2034, 0, 0.3097], ["F", "4i", 0.3931, 0, 0.1068]], "relaxed_in": "r²SCAN", "starting_structure": "a calculated one from the Alexandria database"}, "values": {"electron_mass_mₑ": 0.47, "electron_masses_by_direction_mₑ": {"at 18° from a": 0.48, "across that direction": 0.47}, "electron_density_of_states_mass_mₑ": 0.47, "effective_density_of_conduction_states_at_300_K_per_cm3": 8e+18, "conduction_bottom_at": "Γ", "distance_to_the_next_conduction_band_eV": 1.31, "hole_mass_mₑ": 11, "hole_masses_by_direction_mₑ": {"along b": 8.9, "at 21° from the normal to the ab plane": 9.7, "at 4° from [10−1]": 20}, "hole_density_of_states_mass_mₑ": 19, "effective_density_of_valence_states_at_300_K_per_cm3": 2.1e+21, "valence_top_at": "zone-boundary point k = (0.5, 0.5, 0)", "distance_to_the_next_valence_band_eV": 0.0}, "ground_state": {"method": "r²SCAN", "program": "dft", "energy_above_hull_meV_per_atom": 5, "magnetic_order": "none"}, "run_times": {"this_property": ["r²SCAN single point with band energies (10 atoms, 48 k-points, bands at 69 k-points): 16 s on 4 vCPUs (Intel Xeon).", "r²SCAN single point with band energies, 4 runs (10 atoms, 48 k-points): from 8 s (bands at 262 k-points) to 11 s (bands at 320 k-points) on 16 vCPUs (AMD EPYC), summing to 37 s.", "BoltzTraP2, band interpolation and Boltzmann transport (10 atoms, 13 bands, 594 irreducible k-points): 8 s on 4 vCPUs (Intel Xeon).", "Together these used 11 vCPU-minutes."]}}